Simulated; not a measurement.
{"formula": "BaIn2As2", "space_group": "P2/m", "property": "Seebeck coefficient against doping and temperature", "of": {"carriers": "holes"}, "method": {"name": "Boltzmann equation at a constant relaxation time, on r²SCAN's bands with spin–orbit coupling and without rVV10", "program": "The DFT code and BoltzTraP2 26.3.1", "known_error": "In our tests on 18 doped crystals with gaps under 1 eV in r²SCAN, it missed 76 measured coefficients by 24 μV/K in the median, and nine in ten by under 100. Our checks add no k-points between the lines that a note describes, so a value can occasionally be off by several times what they show, above all where many bands cross near an edge, as in a supercell."}, "notes": ["Each mass is that of one parabolic band with as many holes and the same conductivity or Seebeck coefficient. Those are of the holes alone, and count the undoped crystal's own among them.", "The values without an axis are for grains of all orientations side by side. In so low a symmetry the axes are the conductivity's principal ones, which are found anew at each doping and temperature.", "While one sign of carrier conducts, the coefficient depends on how the relaxation time changes with energy, and not on its length. The second set of values has scattering in proportion to the density of states, which in doped crystals missed measurements by more, nearly always falling short, and sometimes had the wrong sign.", "The highest power factor is sought among the dopings of 10¹⁷ to 10²¹ per cm³ that give the coefficient the carriers' own sign, and leave the Fermi level within 0.5 eV of the gap.", "Doping only moves the Fermi level in the static crystal's bands, which is crude at 10²¹ per cm³. Phonon drag and polarons are left out, and whether the crystal can be so doped or so heated isn't calculated."], "caution": "Some of these results are doubtful; see the notes after them.", "structure": {"cell": {"a": 10.304, "b": 4.31, "c": 13.369, "beta": 95.61}, "sites": [["Ba", "1a", 0, 0, 0], ["Ba", "1g", 0.5, 0, 0.5], ["Ba", "2n", 0.1855, 0.5, 0.2859], ["In", "2m", 0.1157, 0, 0.569], ["In", "2m", 0.3936, 0, 0.0582], ["In", "2n", 0.2023, 0.5, 0.833], ["In", "2n", 0.4125, 0.5, 0.7231], ["As", "2m", 0.0558, 0, 0.7639], ["As", "2m", 0.4274, 0, 0.2611], ["As", "2n", 0.2333, 0.5, 0.0347], ["As", "2n", 0.2702, 0.5, 0.5376]], "relaxed_in": "r²SCAN+rVV10", "starting_structure": "a calculated one from the Open Quantum Materials Database"}, "values": {"net_doping_per_cm3": [1e+18, 1e+19, 1e+20, 1e+21], "seebeck_coefficient_microvolt_per_K": {"300 K": [391, 208, 74, 27], "600 K": [467, 303, 130, 48], "900 K": [24, 335, 178, 67]}, "seebeck_coefficient_with_scattering_by_density_of_states_microvolt_per_K": {"300 K": [310, 132, 54, -15], "600 K": [276, 234, 89, -17], "900 K": [-251, 182, 119, -12]}, "seebeck_coefficient_by_axis_microvolt_per_K": {"best conducting": {"300 K": [384, 200, 64, 19], "600 K": [467, 290, 118, 34], "900 K": [137, 330, 164, 48]}, "second": {"300 K": [422, 239, 91, 28], "600 K": [474, 330, 147, 52], "900 K": [-91, 341, 192, 75]}, "third": {"300 K": [376, 200, 90, 50], "600 K": [444, 320, 155, 83], "900 K": [-86, 346, 216, 106]}}, "conductivity_over_relaxation_time_1e18_per_ohm_m_s": {"300 K": [0.081, 0.75, 5.6, 34], "600 K": [0.065, 0.61, 5.2, 33], "900 K": [0.17, 0.55, 4.8, 31]}, "conductivity_over_relaxation_time_by_axis_1e18_per_ohm_m_s": {"best conducting": {"300 K": [0.18, 1.6, 11, 51], "600 K": [0.13, 1.2, 9.6, 48], "900 K": [0.26, 1.0, 8.5, 44]}, "second": {"300 K": [0.048, 0.48, 4.9, 35], "600 K": [0.051, 0.48, 4.8, 34], "900 K": [0.2, 0.49, 4.6, 33]}, "third": {"300 K": [0.018, 0.16, 1.2, 15], "600 K": [0.015, 0.14, 1.3, 15], "900 K": [0.064, 0.15, 1.3, 15]}}, "undoped_seebeck_coefficient_microvolt_per_K": {"300 K": -381, "600 K": -220, "900 K": -154}, "undoped_seebeck_coefficient_with_scattering_by_density_of_states_microvolt_per_K": {"300 K": -775, "600 K": -413, "900 K": -279}, "undoped_seebeck_coefficient_by_axis_microvolt_per_K": {"best conducting": {"300 K": -146, "600 K": -102, "900 K": -56}, "second": {"300 K": -643, "600 K": -339, "900 K": -243}, "third": {"300 K": -511, "600 K": -275, "900 K": -207}}, "undoped_conductivity_over_relaxation_time_1e18_per_ohm_m_s": {"300 K": 6.9e-05, "600 K": 0.023, "900 K": 0.19}, "undoped_conductivity_over_relaxation_time_by_axis_1e18_per_ohm_m_s": {"best conducting": {"300 K": 0.0001, "600 K": 0.031, "900 K": 0.26}, "second": {"300 K": 7.5e-05, "600 K": 0.027, "900 K": 0.24}, "third": {"300 K": 3.1e-05, "600 K": 0.0092, "900 K": 0.077}}, "undoped_carriers_of_each_sign_per_cm3": {"300 K": 230000000000000.0, "600 K": 9.3e+16, "900 K": 1e+18}, "fermi_level_below_the_valence_band_top_eV": {"300 K": [-0.05, 0.02, 0.13, 0.49], "600 K": [-0.17, -0.05, 0.11, 0.47], "900 K": [-0.27, -0.13, 0.08, 0.45]}, "conductivity_mass_in_electron_masses": {"300 K": [0.35, 0.37, 0.5, 0.83], "600 K": [0.45, 0.46, 0.54, 0.87], "900 K": [0.52, 0.53, 0.59, 0.92]}, "seebeck_mass_in_electron_masses": {"300 K": [0.45, 0.48, 0.55, 0.89], "600 K": [0.51, 0.52, 0.54, 0.8], "900 K": [0.54, 0.55, 0.57, 0.77]}, "highest_power_factor_over_relaxation_time_1e10_W_per_m_K2_s": {"300 K": 3.9, "600 K": 9.1, "900 K": 16}, "doping_at_that_power_factor_per_cm3": {"300 K": 3e+19, "600 K": 7e+19, "900 K": 2e+20}, "seebeck_coefficient_at_that_power_factor_microvolt_per_K": {"300 K": 131, "600 K": 153, "900 K": 137}, "gap_of_these_bands_eV": 0.49}, "ground_state": {"method": "r²SCAN+rVV10", "program": "dft", "energy_above_hull_meV_per_atom": 0, "magnetic_order": "none"}, "notes_on_the_results": {"notes": ["The undoped crystal's own electrons and holes change the coefficient by 10 μV/K or more up to 10¹⁸ per cm³ at 600 K and up to 10¹⁹ at 900 K, and the second set's often at heavier doping and lower temperature too. Those values hang on the gap, and on giving electrons and holes the same relaxation time. r²SCAN usually makes a gap too narrow. HSE06 gives these bands a gap of 0.67 eV.", "The bands have a gap of 0.49 eV, against a gap of 0.50 eV without spin–orbit coupling.", "The sums count the calculated bands' states within 1.2 eV of the band edges, with BoltzTraP2's limit on the Fermi function's argument (fd._FD_XMAX) set to 60. For the second set, our script finds the mean squared velocity at each energy in bins of 0.005 meV, on up to eight randomly shifted k-meshes.", "BoltzTraP2 interpolated the bands from 951 k-points that symmetry leaves distinct, and misses further points near the edges by about 1 meV. The crystal's lattice planes lie up to 13.3 Å apart, so each k-point near a band edge was put on a line of 16 across the zone, at right angles to those planes. As a check, the sums were repeated with lines of half as many, and with a Fourier series that is smoother from one line to the next, each time with other random shifts. That changes the given tables of Seebeck coefficients and conductivities by 2% or less, with a coefficient's size taken as at least 86 μV/K and at most 500.", "The undoped values hang on the gap, and the coefficient above all on the assumption that electrons and holes have the same relaxation time. At 300 and 600 K they hold only for a perfect crystal, since a real one's defects can outnumber so few carriers.", "The remaining notes are on the crystal's structure and ground state.", "In r²SCAN+rVV10, a gap as narrow as this crystal's is often half the real one, or less."]}, "run_times": {"this_property": ["r²SCAN single point (20 atoms, 20 k-points): 22 s on 4 vCPUs (AMD EPYC).", "r²SCAN single point (20 atoms, 72 k-points): 13 s on 16 vCPUs (AMD EPYC).", "r²SCAN single point with band energies, 2 runs (20 atoms, 48 k-points): 15 s (bands at 17 k-points) and 23 s (bands at 83 k-points) on 16 vCPUs (AMD EPYC).", "r²SCAN+SOC single point with band energies, 4 runs (20 atoms, 36 k-points): from 49 s (bands at 25 k-points) to 3.0 min (bands at 113 k-points) on 16 vCPUs (AMD EPYC), summing to 7.2 min.", "r²SCAN+SOC single point with band energies, 5 runs (20 atoms, 36 k-points): from 3.0 min to 3.5 min (both of those: bands at 141 k-points) on 16 vCPUs (Intel Xeon), summing to 16 min.", "BoltzTraP2, band interpolation and Boltzmann transport, 3 runs (20 atoms, 14 bands): from 16 s (563 irreducible k-points) to 24 s (951 irreducible k-points) on 4 vCPUs (AMD EPYC), summing to 60 s.", "Together these used 6.6 vCPU-hours."]}}